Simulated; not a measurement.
{"formula": "RbNdSnBr6", "space_group": "P312", "property": "effective masses", "method": {"name": "r²SCAN+rVV10 without spin–orbit coupling or phonons, as the bare bands' conductivity masses, averaged over each edge's carriers at 300 K", "program": "Our DFT code and BoltzTraP2 26.3.1"}, "notes": ["A carrier's mass is the harmonic mean over directions.", "The distance to the next band is the least at one k-point, among the states within 0.1 eV of the edge.", "Spin–orbit coupling on its heavy atoms can change the masses markedly.", "Real 4f levels, which are left out, can lie within the gap, and then take the place of a band edge.", "Coordinates of k are in the reciprocal axes of the conventional cell.", "The remaining notes are on the crystal's structure and ground state.", "Nd is calculated as trivalent, with its 4f electrons held in the core, so their moment and levels are left out. Its PAW file is pslibrary's, regenerated with an added f projector that was set by agreement with VASP.", "The gap in r²SCAN+rVV10 is usually too narrow, but the 4f levels that are left out, above all Pr's and Tb's, can really lie inside a wide gap, and make the real one narrower still.", "With spin–orbit coupling a gap in r²SCAN+rVV10 is usually too narrow, so it needn't be nearer the real one than the gap without.", "The ground state's values with spin–orbit coupling are our DFT code's without it, plus the changes that VASP finds in r²SCAN, since our DFT code can't add it with our PAW files that hold 4f electrons in the core."], "caution": "Some of these results are doubtful; see the notes after them.", "structure": {"cell": {"a": 7.636, "c": 6.969}, "sites": [["Rb", "1a", 0, 0, 0], ["Nd", "1d", "1/3", "2/3", 0.5], ["Sn", "1f", "2/3", "1/3", 0.5], ["Br", "6l", 0.0071, 0.3774, 0.2598]], "relaxed_in": "r²SCAN+rVV10", "starting_structure": "a calculated one from the Alexandria database"}, "values": {"electron_mass_mₑ": 3.9, "electron_masses_by_direction_mₑ": {"in the ab plane": 3.5, "along c": 5.0}, "electron_density_of_states_mass_mₑ": 3.9, "effective_density_of_conduction_states_at_300_K_per_cm3": 2e+20, "conduction_bottom_at": "near k = (0.67, −0.33, 0.22)", "distance_to_the_next_conduction_band_eV": 0.08, "hole_mass_mₑ": 4.6, "hole_density_of_states_mass_mₑ": 5.3, "effective_density_of_valence_states_at_300_K_per_cm3": 3.1e+20, "valence_top_at": "near k = (0.67, −0.33, 0.22)", "distance_to_the_next_valence_band_eV": 1.1}, "ground_state": {"method": "r²SCAN+rVV10", "program": "our DFT code", "energy_above_hull_meV_per_atom": 64, "magnetic_order_without_4f_moments": "none"}, "notes_on_the_results": {"notes": ["The remaining notes are on the crystal's structure and ground state.", "The ground state's band edges weren't searched for again with spin–orbit coupling, so its gap with that may be too wide."], "on_the_method": {"known_error": "We have no test on bands as narrow as its electrons' and holes', whose masses depend strongly on the functional, and whose real carriers often hop as small polarons."}}, "run_times": {"this_property": ["Our DFT code, r²SCAN+rVV10 single point with band energies, 3 runs (9 atoms, 36 k-points): from 12 s (bands at 1 k-point) to 22 s (bands at 24 k-points) on 4 vCPUs (Intel Xeon), summing to 51 s.", "Our DFT code, r²SCAN+rVV10 single point with band energies, 3 runs (9 atoms, 36 k-points): from 11 s (bands at 136 k-points) to 33 s (bands at 320 k-points) on 16 vCPUs (Intel Xeon), summing to 68 s.", "BoltzTraP2, band interpolation and Boltzmann transport (9 atoms, 5 bands, 150 irreducible k-points): 6 s on 4 vCPUs (AMD EPYC).", "Together these used 22 vCPU-minutes."]}}